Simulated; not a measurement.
{"formula": "Ba3PuRe2N8", "space_group": "P-3m1", "property": "magnetic ground state among collinear orders", "method": {"name": "r²SCAN", "program": "dft", "known_error": "On compounds of Ce, Yb and the actinides in our tests, it told rightly whether a magnet has a net moment or is an antiferromagnet in 29 of 41, and gave moments to 30 of 43 that have no magnetic order."}, "notes": ["The moments are spins alone, and a site's is that within a sphere whose radius is about 0.4 of its atom's shortest bond.", "A label such as N2 counts that element's sites, in the structure's order.", "The values with spin–orbit coupling rest on a further run, with no atom moved and the spins started along c. All the others leave it out. A small change in an actinide's spin doesn't show that the coupling matters little.", "A partly filled 5f shell has several states in r²SCAN, and a calculation can end in one that is up to 0.1 eV per atom above the lowest, with another gap and another ranking of the magnetic orders.", "The moments on plutonium are the spins alone, without the orbital moment, which opposes the spin and is usually as large or larger. The real moments on plutonium, and their order, may be quite different, or they may vanish.", "r²SCAN puts the filled 5f levels of plutonium too high and the empty ones too low, so the real gap may be much wider than r²SCAN's.", "The nearest spins form triangles, whose three spins can't all be opposed. So a non-collinear order, which this search leaves out, may be lower."], "caution": "Some of these results are doubtful; see the notes after them.", "structure": {"cell": {"a": 6.078, "c": 7.771}, "sites": [["Ba", "1a", 0, 0, 0], ["Ba", "2d", "1/3", "2/3", 0.3281], ["Pu", "1b", 0, 0, 0.5], ["Re", "2d", "1/3", "2/3", 0.7703], ["N", "2d", "1/3", "2/3", 0.9956], ["N", "6i", 0.1708, 0.8292, 0.6856]], "relaxed_in": "r²SCAN", "starting_structure": "a calculated one from the Alexandria database"}, "values": {"magnetic_order": "antiferromagnetic", "kind_of_order_is_decided_in_this_method": false, "net_moment_μB_per_formula_unit": 0.0, "site_moments_μB": {"Pu": [3.56, -3.56], "N2": [0.03, -0.03]}, "with_spin_orbit": {"sizes_of_spin_moments_μB": {"Pu": 3.36}}, "without_it_on_the_same_k_points": {"sizes_of_spin_moments_μB": {"Pu": 3.57}}, "list_of_orders": [{"order": "the ground state's order (spins opposed in 2/3 of the Pu–Pu pairs at 6.08 Å and none at 7.77 Å)", "energy_meV_per_magnetic_atom": -0.4}, {"order": "spins opposed in 2/3 of the Pu–Pu pairs at 6.08 Å and all at 7.77 Å", "energy_meV_per_magnetic_atom": -0.1}, {"order": "parallel spins", "energy_meV_per_magnetic_atom": 0}, {"order": "spins opposed in none of the Pu–Pu pairs at 6.08 Å and all at 7.77 Å", "energy_meV_per_magnetic_atom": 0.2}]}, "ground_state": {"method": "r²SCAN", "program": "dft", "energy_above_hull_meV_per_atom": 0}, "notes_on_the_results": {"notes": ["By their coarse meshes of k-points, the list's energies can be several meV off.", "The lowest orders that were compared lie within 1 meV per magnetic atom of each other, so in this method the crystal would order only below about 10 K, if at all, unless other pairs of spins couple more strongly.", "The magnetic order is undecided, since the lowest states are too close to rank with confidence. One of them has a net moment of 4.0 μB per formula unit, and the values are for another. Spins are opposed in 2/3 of the Pu–Pu pairs at 6.08 Å and in none at 7.77 Å. The spins form alternating (100) layers, 5.3 Å apart. With its spins parallel, the net moment is 4.00 μB per formula unit, which counts the spin outside the spheres too.", "This is the lowest state found from four collinear starts. The list's distances and energies, per Pu, are from rougher runs with fewer k-points, on the structure relaxed from parallel spins. With the full k-points, and relaxed only where that promised a gain, this state lies 0.4 meV per Pu below parallel spins. Relaxing this order promised next to no gain, so its structure is the one to which the parallel start relaxed. The gap depends on the order: in r²SCAN and on the same k-points, another state, with a net moment of 4.0 μB per formula unit, has a gap that is 0.14 eV narrower. In the rougher runs, an opposed order at −0.1 meV per Pu has a gap in r²SCAN that is 0.22 eV wider than parallel spins'."]}}